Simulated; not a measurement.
{"formula": "Ni12ZnSb3", "space_group": "P4/mmm", "property": "magnetic ground state among collinear orders", "method": {"name": "r²SCAN", "program": "dft", "known_error": "On metals of V to Ni other than oxides and halides in our tests, it told rightly whether a magnet has a net moment or is an antiferromagnet in 82 of 96, made strong magnets' net moments 14% too large on average, and gave moments to 13 of 22 that have no magnetic order. Its competing phases and elements may have used any of our builds. Put on one zero, their energies agreed within 0.13 meV per atom in nine of ten, but about one magnetic run in fifty ended in another state."}, "notes": ["The moments are spins alone, and a site's is that within a sphere whose radius is about 0.4 of its atom's shortest bond.", "A label such as Ni1 counts that element's sites, in the structure's order.", "The values with spin–orbit coupling rest on a further run, with no atom moved and the spins started along c. All the others leave it out.", "Moments that are too large can reverse the polarisation's sign, as they do in iron.", "In our tests r²SCAN made most magnetic metals' net moments too large, a few by over half. A weak moment can be several times too large, and even a large one may not be real."], "caution": "Some of these results are doubtful; see the notes after them.", "structure": {"cell": {"a": 3.672, "c": 14.434}, "sites": [["Ni", "1a", 0, 0, 0], ["Ni", "1b", 0, 0, 0.5], ["Ni", "2g", 0, 0, 0.2479], ["Ni", "4i", 0, 0.5, 0.1165], ["Ni", "4i", 0, 0.5, 0.3724], ["Zn", "1c", 0.5, 0.5, 0], ["Sb", "1d", 0.5, 0.5, 0.5], ["Sb", "2h", 0.5, 0.5, 0.2408]], "relaxed_in": "r²SCAN", "starting_structure": "a calculated one from the Alexandria database"}, "values": {"magnetic_order": "ferromagnetic", "kind_of_order_is_decided_in_this_method": false, "net_moment_μB_per_formula_unit": 0.92, "magnetisation_T": 0.055, "site_moments_μB": {"Ni1": 0.49, "Ni4": 0.22, "Ni5": -0.06}, "spin_polarisation_at_fermi_level_percent": -27, "with_spin_orbit": {"sizes_of_spin_moments_μB": {"Ni": {"from": 0.0, "to": 0.51}}, "net_spin_moment_μB_per_formula_unit": 1.08}, "without_it_on_the_same_k_points": {"sizes_of_spin_moments_μB": {"Ni": {"from": 0.0, "to": 0.52}}, "net_spin_moment_μB_per_formula_unit": 1.1}, "list_of_orders": [{"order": "parallel spins", "energy_meV_per_magnetic_atom": 0}, {"order": "spins opposed in none of the Ni1–Ni1 pairs at 3.67 Å and all of the Ni4–Ni4 pairs at 11.07 Å", "energy_meV_per_magnetic_atom": 1.0}, {"order": "spins opposed in half of the Ni1–Ni1 pairs at 3.67 Å and none of the Ni4–Ni4 pairs at 11.07 Å (0.2 to 0.4 μB on only 3/5 of the Ni)", "energy_meV_per_magnetic_atom": 15.7}]}, "ground_state": {"method": "r²SCAN", "program": "dft", "energy_above_hull_meV_per_atom": 20}, "notes_on_the_results": {"notes": ["By their coarse meshes of k-points, the list's energies can be several meV off.", "The polarisation is averaged over about 0.1 eV, and is negative since it favours the minority spin.", "The magnetic order is undecided, since the lowest states are too close to rank with confidence. One of them has opposed spins and no net moment, and the values are for another.", "This is the lowest state found from 15 collinear starts. The list's distances and energies, per magnetic atom, are from rougher runs with fewer k-points, on the structure relaxed from parallel spins. With the full k-points, and relaxed only where that promised a gain, the best other state lies 1.8 meV per magnetic atom higher. The list leaves out further states, from +22 up. The atoms that count as magnetic here are 1/12 of the Ni."]}}